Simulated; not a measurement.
{"formula": "ZnGa2S4", "space_group": "I-4", "property": "electronic permittivity and Born charges", "method": {"name": "HSE06 perturbation theory, with the ions held, on the structure from r²SCAN", "program": "dft", "known_error": "In our tests of HSE06 on 19 crystals without moments, the electronic permittivity was typically 2% from the measured one, and at worst 35% too low."}, "notes": ["Those differ slightly, which adds to the error of any difference between the runs, and can by itself fail a check.", "The indices and the reflectance, at normal incidence, hold well below the gap and above the vibrations, and the polarisability is by Clausius and Mossotti's relation. A single permittivity is a mean over directions, and the single index and the reflectance follow from the mean electronic permittivity. The principal indices are listed lowest first, and the birefringence is their spread.", "Tensors have x along a and y in the plane of a and b, and a Born tensor is that of the atom at its site's listed position, with a row for each direction of the field. An element's sites are numbered in the structure's order.", "The structure's stability wasn't tested in HSE06.", "The remaining notes are on the crystal's structure and ground state.", "The gap in r²SCAN is typically 20 to 30% too narrow, by our tests."], "caution": "Some of these results are doubtful; see the notes after them.", "structure": {"cell": {"a": 5.311, "c": 10.399}, "sites": [["Zn", "2a", 0, 0, 0], ["Ga", "2b", 0, 0, 0.5], ["Ga", "2c", 0, 0.5, 0.25], ["S", "8g", 0.241, 0.2503, 0.6301]], "relaxed_in": "r²SCAN", "starting_structure": "a calculated one from the Materials Project"}, "values": {"electronic_permittivity": 5.26, "refractive_index": 2.29, "principal_refractive_indices": [2.286, 2.286, 2.308], "birefringence": 0.022, "reflectance_below_the_gap": 0.154, "electronic_polarisability_Å3_per_formula_unit": 20.5, "electronic_permittivity_tensor": [[5.22, 0, 0], [0, 5.22, 0], [0, 0, 5.32]], "born_charges_e": [{"site": "Zn", "mean": 2.02, "tensor": [[2.16, -0.29, 0], [0.29, 2.16, 0], [0, 0, 1.74]]}, {"site": "Ga1", "mean": 2.67, "tensor": [[2.73, 0.49, 0], [-0.49, 2.73, 0], [0, 0, 2.55]]}, {"site": "Ga2", "mean": 2.67, "tensor": [[2.41, -0.18, 0], [0.18, 2.41, 0], [0, 0, 3.18]]}, {"site": "S", "mean": -1.84, "tensor": [[-1.93, -0.37, -0.53], [-0.36, -1.72, 0.33], [-0.47, 0.31, -1.87]]}]}, "ground_state": {"method": "r²SCAN", "program": "dft", "energy_above_hull_meV_per_atom": 0, "magnetic_order": "none"}, "notes_on_the_results": {"notes": ["The field's k-mesh was a little too coarse. So HSE06's response is corrected by two thirds of the change that r²SCAN shows from that mesh to a converged one, since HSE06's electronic permittivity changed by about that share in our tests. Uncorrected, the mean electronic permittivity is 5.11."]}, "run_times": {"this_property": ["HSE06 single point (7 atoms, 32 k-points): 9 s on 16 vCPUs (Intel Xeon).", "HSE06 DFPT permittivity and Born charges with their ground state (7 atoms, 32 k-points): 4.2 min on 16 vCPUs (AMD EPYC).", "r²SCAN DFPT permittivity and Born charges with their ground state (7 atoms, 32 k-points): 26 s on 4 vCPUs (AMD EPYC).", "r²SCAN DFPT permittivity and Born charges with their ground state (7 atoms, 5×5×5 k-mesh, 5×5×5 k-mesh for the density and further k-points of its own for the field's response): 11 s on 16 vCPUs (AMD EPYC).", "Together these used 73 vCPU-minutes."]}}